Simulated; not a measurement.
{"formula": "Sc3PdPt2", "space_group": "P-3m1", "property": "electric field gradients and quadrupole couplings", "method": {"name": "r²SCAN", "program": "our DFT code", "known_error": "These runs use's own PAW data, which differ from the ground state's."}, "notes": ["The gradients are for atoms at rest. Vzz is the tensor's principal value of largest size. A coupling is the size of eQVzz/h, for the isotope's tabulated quadrupole moment Q (Stone, IAEA, INDC(NDS)-0833, 2021). A site's number counts its element's sites in the structure's order.", "Spin–orbit coupling is left out, which can move the gradients at and beside Pt. In our tests it moved some heavy elements' by next to nothing, and Bi's in Bi₂Se₃ by over half.", "We haven't compared a gradient at Pt with measurement, so the known error doesn't cover it."], "caution": "Some of these results are doubtful; see the notes after them.", "values": {"sites": {"Sc1": {"Vzz_1e21_V_per_m2": 0.51, "asymmetry": 0.0, "isotope": "45Sc", "quadrupole_coupling_size_MHz": 2.73, "highest_NQR_line_MHz": 0.585}, "Sc2": {"Vzz_1e21_V_per_m2": -0.24, "asymmetry": 0.0, "isotope": "45Sc", "quadrupole_coupling_size_MHz": 1.28, "highest_NQR_line_MHz": 0.275}, "Pd": {"Vzz_1e21_V_per_m2": 0.33, "asymmetry": 0.0, "isotope": "105Pd", "quadrupole_coupling_size_MHz": 5.21, "highest_NQR_line_MHz": 1.56}, "Pt": {"Vzz_1e21_V_per_m2": 0.2, "asymmetry": 0.0, "Vzz_axis": "along c (towards a neighbouring Sc)"}}}, "structure": {"cell": {"a": 4.645, "c": 5.694}, "sites": [["Sc", "1a", 0, 0, 0], ["Sc", "2d", "1/3", "2/3", 0.3303], ["Pd", "1b", 0, 0, 0.5], ["Pt", "2d", "1/3", "2/3", 0.8237]], "relaxed_in": "r²SCAN", "starting_structure": "a calculated one from the Alexandria database"}, "ground_state": {"method": "r²SCAN", "program": "our DFT code", "energy_above_hull_meV_per_atom": 0, "magnetic_order": "none"}, "notes_on_the_results": {"notes": ["At Pt, a coarser mesh of k-points changes the gradient by 25%.", "By Löwdin's projections in our DFT code, Pt's d orbitals hold 9.03 electrons, and dxy + dx²−y² − (dxz + dyz)/2 − dz² is 0.00, with z along the axis of Vzz. These counts move charge from anions to cations, so they compare only between sites with like neighbours, and to about 0.03 electron. A positive imbalance makes Vzz more positive, but uneven p orbitals, which aren't counted, often outweigh it.", "The gradient at Pd and Pt is what is left of large parts that cancel. In our repeats of gradients over 0.3 × 10²¹ V/m² that passed our other checks, our DFT code's and VASP's sizes differed by over a quarter at 3 of 36 sites of Pd.", "At Sc1, Sc2 and Pd, a coarser mesh of k-points may change the gradient by up to a quarter, or by 0.04 × 10²¹ V/m² where it is small."]}, "run_times": {"this_property": ["Our DFT code, r²SCAN single point with electric field gradients (6 atoms, 3,888 k-points): 89 s on 4 vCPUs (Intel Xeon).", "Our DFT code, r²SCAN single point with electric field gradients on a coarser k-mesh as a check (6 atoms, 2,112 k-points): 79 s on 4 vCPUs (Intel Xeon).", "Our DFT code, r²SCAN single point (6 atoms, 972 k-points): 16 s on 4 vCPUs (AMD EPYC).", "Together these used 12 vCPU-minutes."]}}